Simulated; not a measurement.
{"formula": "Y2MgAg6", "space_group": "C2/m", "property": "Bader charges", "method": {"name": "r²SCAN, with Bader's analysis of the density", "program": "our DFT code", "known_error": "In our tests on over 100 crystals, our DFT code's and VASP's mean charges of an element differed by 0.01 e in the median, and by about 0.3 e at most, in perchlorates, where our DFT code's match a calculation with all the electrons."}, "notes": ["Sites are numbered by element in the order of the structure's list, and are given only where an element's atoms differ by 0.05 e or more.", "A Bader charge is not an oxidation state: in a salt it's usually smaller, and in an alloy it also counts how the atoms share the space.", "Our own script averages the atoms' charges, and gives any maximum of the density on a bond between two like atoms of a non-metal or metalloid to those atoms.", "Electrons between the atoms, as in an electride, count as an atom's unless the density has a maximum there."], "values": {"mean_charges_e": {"Y": 1.66, "Mg": 1.51, "Ag": -0.8}, "charges_of_unlike_sites_e": {"Ag1": -0.75, "Ag2": -0.83}, "mean_basin_volumes_Å3": {"Y": 15.6, "Mg": 7.1, "Ag": 24.2}}, "structure": {"cell": {"a": 5.219, "b": 15.531, "c": 5.174, "beta": 119.06}, "sites": [["Y", "4g", 0, 0.1611, 0], ["Mg", "2c", 0, 0, 0.5], ["Ag", "4i", 0.3649, 0, 0.1879], ["Ag", "8j", 0.1679, 0.3333, 0.3357]], "relaxed_in": "r²SCAN", "starting_structure": "a calculated one from the Alexandria database"}, "ground_state": {"method": "r²SCAN", "program": "our DFT code", "energy_above_hull_meV_per_atom": 69, "magnetic_order": "none"}, "run_times": {"this_property": ["Our DFT code, r²SCAN single point with Bader charges (9 atoms, 480 k-points): 11 s on 16 vCPUs (AMD EPYC)."]}}